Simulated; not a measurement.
{"material": "amorphous SiO₂/largely crystalline HfO₂ with an oxide layer of 50% Sn and 50% Sr", "family": "dipole layers between amorphous silica and largely crystalline hafnia", "design": {"dopant": "Sr", "codopant": "Sn", "share": 50}, "added_cations_1e14_per_cm2": {"Sn": 3.63, "Sr": 3.63}, "method": "Learned potentials made this structure. NEP89 quenched the two films, and PET-MAD relaxed them, and then, with every mass set to 25 u, melted the middle of the stack at 5000 K, held it at 3200 K for 4.5 ps, cooled it to 1400 K in 9 ps and then to 100 K, and relaxed it. r²SCAN at 500 eV (PAW, Γ point, dipole correction) then relaxed it for up to 12 steps, towards 0.12 eV/Å. Atoms tagged 0 stayed where the potentials put them, and those tagged 2 moved as one body. The undoped stacks' and crystalline oxides' values were calculated beforehand in the DFT code, with the same PAW files. A threshold shift is the vacuum step of a blank, which is the same stack with a layer of HfO₂, less this stack's.", "check_against_measurements": "This method missed its check: for six elements, differences between mean shifts were 0.32 V off, where 0.25 was allowed and predicting no change gives 0.44. That supports a large change's direction, and not its size. The other quantities are unchecked. No measured shift was compared for Sn. Measured with Sr alone, in other stacks: the most negative of five caps of unknown dose (Kirsch et al., Applied Physics Letters, 2008), whose shifts were 0.25 to 0.6 V in size (Sivasubramani et al., VLSI Symposium 2007).", "limits": "There is no silicon channel, gate metal or fixed charge, and the layer was put at the interface by hand. The potentials have no explicit long-range electrostatics. PET-MAD's energies favour large dipoles more than r²SCAN's do, so it probably exaggerates differences between layers. The slab's free faces can set its gap. The melt's height is fixed by an assumed volume for each oxide, which the added thickness mostly repeats.", "note": "This is one small glass. Its step scatters from glass to glass by 0.6 to 1.2 V, depending on the layer, so only the mean of many is a prediction. A state's shares are as the DFT code divides it among the atoms, and another division would give other shares.", "zero_of_the_shifts": "The blank only adds HfO₂ to HfO₂, which should shift nothing, yet its vacuum step lies 0.26 ± 0.05 V from that of the stack with no layer, for an unknown cause. So the zero of these shifts is unsure by about that much, and those from the blank were mostly more negative than the measured ones.", "threshold_shift_of_all_cells_V": {"mean": -0.624, "standard_error": 0.077, "cells": 123, "mean_from_the_stack_with_no_layer": -0.378}, "r2SCAN": {"vacuum_step_hafnia_less_silica_eV": -2.866, "slab_gap_eV": 1.176, "highest_filled_state_shares": {"O": 0.95, "Si": 0.04, "Hf": 0.0, "Sn": 0.0, "Sr": 0.01}, "lowest_empty_state_shares": {"O": 0.55, "Si": 0.03, "Hf": 0.06, "Sn": 0.34, "Sr": 0.01}, "threshold_shift_V": 0.961, "largest_force_left_eV_per_angstrom": 0.175, "dopants": {"Sn": {"effective_coordination_number": 5.13, "oxygen_bond_angstrom": 2.022, "share_of_its_oxygens_on_Si": 0.45, "share_of_its_oxygens_on_Hf": 0.6}, "Sr": {"effective_coordination_number": 5.3, "oxygen_bond_angstrom": 2.462, "share_of_its_oxygens_on_Si": 0.62, "share_of_its_oxygens_on_Hf": 0.48}}, "Si_O_Si_bridges": 40, "oxygens_on_one_Si": 16, "O_O_bonds": 0}, "structure_from_the_learned_potentials": {"cell_angstrom": [10.5, 10.5, 29.0], "elements": "O O O O O Si O Si O O O O Si O Si O Si O Si O O O O Si O Si Si Si O Si O O O Si O Si Si O Si Si O O Si O O Si O Si O O O O O O O Si Si O O O O Si O O O O O O Si O O Si O Hf O O O O Hf Hf O O Hf O O Hf O O Hf O Hf O O O O O Hf O Hf O O O O O O O Hf O O O Hf Hf Hf O O Hf O Hf Hf O O O Hf Hf Hf O O O O O O Hf Hf Hf O O Hf O O O O O O Hf Sn O Sn O O O O O Sn Sr O Sn O Sr Sr Sr O O O O", "tags": "00010111010101100110000000010110111000000010110111001100010111111011110112222121121122112121222212112222122121122112121222111122211211121111121211111111111111111111", "positions_angstrom": [[1.98, 3.914, 7.866], [7.871, 2.614, 7.983], [5.545, 5.747, 6.487], [4.411, 7.828, 12.496], [4.013, 0.08, 5.907], [1.685, 5.254, 11.362], [5.068, 7.376, 10.047], [1.241, 9.256, 10.436], [9.98, 6.447, 5.106], [6.257, 2.404, 14.13], [4.756, 4.007, 8.255], [6.596, 0.672, 12.06], [0.583, 4.335, 8.595], [7.212, 9.12, 10.298], [3.594, 3.232, 12.357], [0.914, 9.46, 8.845], [7.845, 2.907, 6.368], [0.874, 5.05, 9.994], [4.239, 0.308, 8.988], [8.814, 4.104, 5.847], [8.344, 1.584, 5.533], [6.611, 7.559, 8.164], [1.002, 4.284, 5.452], [5.262, 9.753, 6.523], [1.362, 9.98, 6.331], [8.335, 0.04, 6.055], [10.143, 5.045, 5.946], [10.255, 0.385, 16.102], [5.351, 8.254, 5.9], [3.841, 7.465, 11.059], [3.226, 1.881, 13.089], [2.798, 0.661, 8.159], [7.448, 6.353, 10.381], [7.742, 10.491, 11.073], [2.054, 3.886, 12.135], [9.176, 7.733, 5.744], [5.084, 4.227, 6.686], [10.095, 8.07, 7.041], [2.203, 3.553, 6.277], [0.196, 9.522, 7.396], [6.27, 3.27, 6.118], [4.989, 9.603, 8.11], [6.384, 0.894, 13.678], [9.394, 0.018, 7.31], [8.395, 1.192, 10.112], [5.019, 3.134, 9.588], [2.123, 1.965, 5.972], [0.57, 7.592, 12.733], [8.91, 10.09, 12.109], [7.372, 4.886, 12.582], [6.756, 10.362, 6.394], [8.835, 9.25, 5.126], [4.375, 10.378, 16.841], [4.162, 10.42, 10.5], [10.26, 2.956, 8.768], [2.582, 0.539, 6.56], [6.294, 7.138, 6.617], [4.551, 4.298, 13.162], [7.734, 7.048, 5.936], [3.095, 6.001, 11.122], [8.63, 3.862, 10.423], [7.387, 4.814, 10.973], [6.196, 3.938, 10.329], [2.68, 8.44, 10.455], [3.917, 3.035, 10.749], [10.331, 5.324, 7.548], [5.224, 1.642, 8.959], [0.266, 8.186, 11.227], [8.756, 2.613, 9.354], [5.222, 10.387, 14.244], [3.7, 4.014, 5.869], [6.625, 7.649, 9.772], [0.03, 0.209, 19.114], [1.673, 7.303, 22.367], [5.171, 0.62, 23.894], [10.423, 0.933, 22.068], [5.17, 3.427, 23.832], [1.724, 2.375, 20.242], [8.674, 2.053, 22.362], [5.045, 0.848, 18.472], [3.454, 2.298, 18.191], [1.671, 0.62, 23.89], [3.515, 3.746, 19.548], [8.324, 9.826, 19.7], [5.174, 8.68, 23.84], [5.174, 7.304, 22.371], [1.461, 4.951, 19.815], [5.323, 9.86, 19.771], [3.424, 9.968, 23.466], [1.672, 7.771, 20.236], [10.425, 9.97, 23.464], [0.424, 3.19, 14.725], [3.422, 0.934, 22.074], [8.673, 5.868, 23.892], [5.168, 5.866, 23.894], [6.927, 8.712, 21.889], [9.941, 3.695, 16.175], [10.423, 6.186, 22.072], [10.195, 8.806, 19.762], [0.109, 7.71, 18.196], [1.671, 5.866, 23.888], [3.422, 6.187, 22.072], [1.669, 3.427, 23.827], [6.922, 6.188, 22.079], [9.322, 1.692, 16.56], [3.416, 3.456, 21.877], [10.42, 4.716, 23.456], [5.134, 7.397, 20.287], [10.422, 8.707, 21.886], [6.638, 7.274, 17.968], [10.296, 3.704, 19.781], [3.419, 4.717, 23.458], [5.172, 2.052, 22.365], [8.729, 2.211, 20.18], [7.579, 0.277, 14.618], [6.924, 9.97, 23.47], [6.822, 2.051, 18.305], [1.672, 2.052, 22.358], [6.864, 8.401, 19.638], [1.676, 8.678, 23.836], [8.672, 3.428, 23.831], [10.418, 3.458, 21.874], [6.042, 9.369, 15.809], [5.001, 6.174, 17.426], [1.552, 6.272, 18.331], [8.642, 7.468, 20.278], [6.921, 3.461, 21.879], [6.923, 0.938, 22.08], [8.674, 8.679, 23.844], [0.387, 5.399, 16.944], [9.774, 7.648, 13.721], [6.921, 4.718, 23.463], [8.457, 0.696, 18.255], [3.541, 8.668, 19.823], [8.612, 4.601, 19.204], [8.678, 0.621, 23.891], [6.978, 3.508, 19.692], [5.092, 2.348, 20.225], [9.345, 9.783, 16.883], [8.21, 4.522, 15.49], [0.376, 2.921, 18.07], [3.432, 8.71, 21.884], [3.291, 7.592, 18.094], [8.674, 7.306, 22.372], [2.838, 9.078, 16.366], [1.856, 8.174, 13.478], [8.808, 9.336, 13.942], [0.802, 5.989, 12.488], [1.299, 0.573, 16.63], [5.438, 5.229, 15.754], [2.919, 10.371, 19.052], [4.703, 7.824, 15.933], [1.611, 1.303, 18.488], [3.476, 6.347, 14.044], [1.316, 0.098, 11.266], [6.511, 4.324, 14.283], [5.457, 4.695, 19.046], [3.361, 10.061, 12.655], [0.68, 1.833, 12.785], [8.86, 6.927, 16.58], [7.514, 8.234, 15.066], [3.263, 5.105, 17.961], [10.347, 0.042, 14.527], [6.769, 10.149, 17.601]]}, "structure_after_r2SCAN": {"cell_angstrom": [10.5, 10.5, 29.0], "elements": "O O O O O Si O Si O O O O Si O Si O Si O Si O O O O Si O Si Si Si O Si O O O Si O Si Si O Si Si O O Si O O Si O Si O O O O O O O Si Si O O O O Si O O O O O O Si O O Si O Hf O O O O Hf Hf O O Hf O O Hf O O Hf O Hf O O O O O Hf O Hf O O O O O O O Hf O O O Hf Hf Hf O O Hf O Hf Hf O O O Hf Hf Hf O O O O O O Hf Hf Hf O O Hf O O O O O O Hf Sn O Sn O O O O O Sn Sr O Sn O Sr Sr Sr O O O O", "tags": "00010111010101100110000000010110111000000010110111001100010111111011110112222121121122112121222212112222122121122112121222111122211211121111121211111111111111111111", "positions_angstrom": [[1.98, 3.914, 7.866], [7.871, 2.614, 7.983], [5.545, 5.747, 6.487], [4.046, 7.733, 12.495], [4.013, 0.08, 5.907], [1.716, 5.26, 11.293], [5.072, 7.371, 10.11], [1.255, 9.242, 10.405], [9.98, 6.447, 5.106], [6.168, 2.226, 14.163], [4.756, 4.007, 8.255], [6.584, 0.747, 11.912], [0.583, 4.335, 8.595], [7.106, 9.155, 10.17], [3.473, 3.102, 12.225], [0.914, 9.46, 8.845], [7.845, 2.907, 6.368], [0.764, 5.092, 10.019], [4.243, 0.294, 8.984], [8.814, 4.104, 5.847], [8.344, 1.584, 5.533], [6.611, 7.559, 8.164], [1.002, 4.284, 5.452], [5.262, 9.753, 6.523], [1.362, 9.98, 6.331], [8.335, 0.04, 6.055], [10.143, 5.045, 5.946], [9.991, 0.001, 15.665], [5.351, 8.254, 5.9], [3.749, 7.388, 10.971], [3.045, 1.827, 13.03], [2.798, 0.661, 8.159], [7.43, 6.363, 10.375], [7.656, 10.508, 10.895], [1.988, 3.874, 12.063], [9.176, 7.733, 5.744], [5.084, 4.227, 6.686], [10.095, 8.07, 7.041], [2.203, 3.553, 6.277], [0.196, 9.522, 7.396], [6.27, 3.27, 6.118], [4.989, 9.603, 8.11], [6.304, 0.793, 13.513], [9.394, 0.018, 7.31], [8.438, 1.213, 10.077], [4.998, 3.086, 9.543], [2.123, 1.965, 5.972], [0.618, 7.615, 12.978], [8.81, 9.944, 11.866], [7.319, 4.882, 12.53], [6.756, 10.362, 6.394], [8.835, 9.25, 5.126], [3.966, 10.233, 16.332], [4.188, 10.355, 10.47], [10.26, 2.956, 8.768], [2.582, 0.539, 6.56], [6.294, 7.138, 6.617], [4.518, 4.117, 12.999], [7.734, 7.048, 5.936], [3.154, 5.852, 10.917], [8.59, 3.872, 10.392], [7.332, 4.812, 10.914], [6.131, 3.902, 10.358], [2.564, 8.276, 10.332], [3.827, 2.934, 10.644], [10.331, 5.324, 7.548], [5.257, 1.616, 8.92], [0.401, 8.348, 11.568], [8.751, 2.637, 9.316], [5.111, 10.272, 13.961], [3.7, 4.014, 5.869], [6.591, 7.648, 9.741], [-0.306, 0.04, 18.55], [1.263, 7.127, 21.805], [4.76, 0.444, 23.333], [10.012, 0.758, 21.506], [4.759, 3.251, 23.271], [1.346, 2.215, 19.717], [8.263, 1.877, 21.8], [4.668, 0.746, 17.981], [3.059, 2.217, 17.635], [1.26, 0.444, 23.328], [3.102, 3.604, 19.064], [7.977, 9.732, 19.199], [4.764, 8.504, 23.279], [4.764, 7.128, 21.809], [1.074, 4.783, 19.346], [4.928, 9.74, 19.281], [3.013, 9.793, 22.904], [1.278, 7.605, 19.694], [10.014, 9.795, 22.902], [0.149, 3.112, 14.255], [3.012, 0.759, 21.513], [8.263, 5.692, 23.33], [4.758, 5.691, 23.332], [6.516, 8.536, 21.328], [9.708, 3.484, 15.754], [10.012, 6.011, 21.51], [9.785, 8.641, 19.234], [-0.343, 7.518, 17.698], [1.261, 5.691, 23.326], [3.012, 6.011, 21.51], [1.259, 3.252, 23.265], [6.512, 6.012, 21.517], [9.246, 1.397, 16.131], [3.006, 3.281, 21.315], [10.01, 4.54, 22.895], [4.683, 7.233, 19.583], [10.012, 8.532, 21.324], [6.323, 7.286, 17.379], [9.96, 3.526, 19.259], [3.008, 4.541, 22.896], [4.761, 1.877, 21.804], [8.362, 2.021, 19.593], [7.451, 0.043, 14.403], [6.514, 9.794, 22.908], [6.476, 1.92, 17.748], [1.261, 1.876, 21.797], [6.487, 8.362, 19.097], [1.266, 8.502, 23.274], [8.261, 3.253, 23.269], [10.007, 3.282, 21.312], [5.806, 9.105, 15.421], [4.756, 6.018, 17.148], [1.122, 6.153, 17.882], [8.214, 7.336, 19.718], [6.51, 3.285, 21.318], [6.512, 0.762, 21.519], [8.264, 8.504, 23.282], [0.082, 5.209, 16.489], [9.726, 7.482, 13.794], [6.51, 4.542, 22.901], [8.11, 0.57, 17.742], [3.123, 8.562, 19.287], [8.28, 4.426, 18.677], [8.267, 0.445, 23.33], [6.655, 3.337, 19.158], [4.698, 2.186, 19.654], [8.96, 9.481, 16.38], [7.942, 4.321, 15.28], [0.148, 2.751, 17.56], [3.021, 8.535, 21.323], [2.537, 7.733, 17.422], [8.264, 7.13, 21.81], [2.562, 8.951, 15.813], [1.753, 8.188, 14.109], [8.567, 9.087, 13.591], [1.137, 6.129, 12.577], [1.094, -0.062, 16.221], [5.246, 5.12, 15.516], [2.648, 10.358, 18.662], [4.248, 7.725, 15.542], [1.287, 1.121, 17.992], [3.387, 6.023, 13.894], [1.352, 0.14, 11.117], [6.323, 4.15, 14.059], [5.144, 4.549, 18.574], [3.273, 10.09, 12.46], [0.391, 1.819, 12.332], [8.517, 6.674, 16.094], [7.132, 7.956, 14.477], [2.936, 5.155, 17.623], [10.172, -0.228, 14.099], [6.389, 10.012, 17.169]]}, "run_times": ["melt and quench of 2 cells with the learned potential PET-MAD, 64 runs (164 atoms): 2,154 to 6,388 s each on 4 vCPUs (AMD EPYC, Intel Xeon).", "r²SCAN relaxation, 127 runs (164 atoms): 113 to 1,072 s each on 16 vCPUs (AMD EPYC, Intel Xeon).", "HSE06 single point, 3 runs (164 atoms): 432 to 1,224 s each on 16 vCPUs (AMD EPYC, Intel Xeon)."]}